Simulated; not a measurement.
{"property": "XPS core-level shifts at a defect", "host": "monoclinic HfO₂", "formula": "HfO2", "space_group": "P2_1/c", "defect": "Mg on a site of Hf", "symbol": "Mg_Hf(-2)", "charge": -2, "series": ["Core-level shifts of the host's atoms around a guest on a site of Hf in monoclinic HfO₂"], "method": "Every value is calculated by DFT, and not measured, in the plane-wave PAW program VASP 6.6.1. The cell has 144 sites, on a lattice from r²SCAN in our DFT code, with one mean-value k-point, a cutoff of 410 eV and the PAW files Hf_sv_GW, Mg_GW and O. The start is the lowest state of this charge in an earlier search of many sites, shapes and spins, in r²SCAN and HSE06. Its relaxation is in the meta-GGA r²SCAN, as a closed shell. That state's bonds, charges and core levels are used to choose at most three atoms, within 5.5 Å of the defect. On that structure, r²SCAN, the screened hybrid HSE06 and the GGA PBEsol give each one's binding energy as the difference of two total energies (ΔSCF), without and with a whole core hole. Its electron leaves the cell, the valence electrons relax, and the atoms and the other core electrons are held. The hole has no spin, and there is no spin–orbit coupling. Such an energy holds a constant of the PAW file, so only its shift is given, from a reference in the same supercell. Our own code aligns each cell with the perfect one by its far atoms' core levels, and takes out the potential of a charged defect's images, as Kumagai and Oba's point charges (Phys. Rev. B 89, 195205) in the crystal's calculated static permittivity. Bader charges are from critic2, with the smooth valence density summed in the whole density's basins, so they can differ from all-electron ones. The warm-ups start from neutral atoms' density, which in a charged cell draws a harmless warning from VASP's mixer (BRMIX).", "definitions": "A positive shift is to a higher binding energy. It's that between two peaks of one sample, with one Fermi level, in the limit of few defects. A defect that moves the Fermi level also moves all the peaks together, which isn't counted. A charged defect's own potential is counted, with no screening by free carriers or by a nearby defect of the other sign. The initial-state part is from the Kohn–Sham core level in the ground state, and the screening part is the rest, which is negative where the electrons screen the hole better than at the reference. The final state is the one that an SCF with a closed shell reached, and there are no satellites, widths or intensities. Few atoms lie beside a dilute defect, so a shift doesn't show that its peak could be seen. A small v is a vacancy.", "lab_check": "This method missed its lab check, whose mark was a mean miss of 25%. On 36 shifts of a host's atom with one or two known bonds changed, r²SCAN's mean miss was 0.63 eV, or 56% of the measured shifts' mean size (59% in HSE06 and 52% in PBEsol). Of the 34 that were measured at 0.3 eV or more, it gave 33 the right sign and 1 almost no shift, but it gave the smaller shift of Si–H in silicon the wrong sign. All are lines of O, C, Si, Ge or As, so no metal's line was checked, and none was measured at a lone defect in a bulk crystal. They are of the same bond at a surface, at an interface or in a film, where its strain, screening and charge differ. Our shift was too large in 13 of the 14 where our defect was charged (mostly O–H), and too small in 15 of the 22 where it was neutral. On 6 shifts between two forms of a guest, mostly in heavily doped or implanted samples, r²SCAN's mean miss was 2.55 eV (89%), with every sign right. Most of that miss is from two shifts in SiO₂ between forms of opposite charge, which it made about 2.5 times too large.", "known_error": "In our tests in r²SCAN, a cell about twice as large moved 35 shifts at 16 charged defects by a mean 0.02 eV (1.5% of their mean size) and at most 0.08, and 12 shifts at 6 neutral ones by a mean 0.04 eV (6%) and at most 0.15, at a deep defect in silicon. A cutoff of 600 eV with harder PAW files for the light elements moved 20 shifts by a mean 0.01 eV (0.7%). Like atoms' core levels in the perfect cells differ by up to 0.04 eV, and mostly by under 0.01, so a shift of under 0.1 eV means little. Searching 61 defects again, with three times the random moves, found a lower state at 7 of their 183 stable charges (4%).", "notes": ["Mg's own line isn't given, as this defect is the reference for Mg's other forms in this crystal.", "In our tests on a few gas molecules, this PAW file for Hf, with its frozen core, made Hf 4f shifts from the HfO₂ molecule's line about 0.3 eV (19%) larger than all-electron ΔSCF's in PySCF."], "lines": [{"line": "O 1s", "atom": "O3", "which": "the O whose bonds the defect changes most, or one of several such, which is on or near a site of its own, 2.1 Å from the nearest part of the defect", "neighbours_in_r²SCAN": "2 Hf at 1.99 to 2.07 Å and 1 Mg at 2.07 Å", "Bader_charge_in_r²SCAN_e": -1.32, "against": "the line of O on the same kind of site in the perfect crystal", "shift_eV": {"r²SCAN": -0.97, "HSE06": -1.01, "PBEsol": -0.94}, "shift_from_the_mean_line_of_all_its_sites_eV": {"r²SCAN": -1.22, "HSE06": -1.27, "PBEsol": -1.18}, "agreement_between_methods": "The three methods agree on the sign. They span 0.07 eV, or 7% of their mean size.", "parts_in_r²SCAN_eV": {"initial_state": -1.01, "screening": 0.04}, "alignment_and_images_included_in_r²SCAN_eV": -0.46, "reference_sites_in_r²SCAN": [{"share": 0.5, "neighbours": "4 Hf at 2.14 to 2.25 Å", "Bader_charge_e": -1.35, "shift_from_the_mean_eV": 0.24}, {"is_this_atom's": true, "share": 0.5, "neighbours": "3 Hf at 2.04 to 2.14 Å", "Bader_charge_e": -1.29, "shift_from_the_mean_eV": -0.24}]}, {"line": "Hf 4f", "atom": "Hf9", "which": "of the Hf at and around the defect, the one with the largest initial-state shift, which is on or near a site of its own, 3.2 Å from the nearest part of the defect", "neighbours_in_r²SCAN": "7 O at 2.00 to 2.30 Å", "Bader_charge_in_r²SCAN_e": 2.63, "against": "the line of Hf in the perfect crystal", "shift_eV": {"r²SCAN": -0.58, "HSE06": -0.59, "PBEsol": -0.56}, "agreement_between_methods": "The three methods agree on the sign. They span 0.03 eV, or 5% of their mean size.", "parts_in_r²SCAN_eV": {"initial_state": -0.58, "screening": 0.0}, "alignment_and_images_included_in_r²SCAN_eV": -0.45, "reference_sites_in_r²SCAN": [{"neighbours": "7 O at 2.04 to 2.25 Å", "Bader_charge_e": 2.65}]}], "structure_in_r²SCAN": {"shape": "One Mg lies on a 7-fold site of Hf, with 7 O at 2.01 to 2.49 Å.", "largest_force_eV_per_Å": 0.03, "triplet_above_the_closed_shell_at_this_structure_and_k_point_eV": 4.67, "nearest_and_most_shifted_atoms": {"columns": "atom, x, y and z (Å from the defect's middle), Bader charge (e), and initial-state shift (eV; Hf 4f and O 1s) from its own site in the perfect crystal, or for one of the defect's own atoms from its reference", "rows": ["Mg1 0.000 0.000 0.000 +1.71 –", "O2 -1.698 -1.055 -0.243 -1.32 -0.97", "O3 -1.085 1.575 0.789 -1.32 -1.01", "O4 -0.689 0.717 -1.892 -1.31 -0.91", "O5 0.738 -1.422 1.506 -1.37 -0.87", "O6 1.188 -1.543 -1.157 -1.36 -0.72", "O7 1.688 1.186 -0.954 -1.38 -0.92", "O8 1.298 1.170 1.778 -1.35 -0.93", "Hf9 -2.350 -0.376 -2.082 +2.63 -0.58", "Hf10 0.495 2.176 -2.521 +2.63 -0.55", "Hf11 2.251 -2.495 0.493 +2.64 -0.46", "Hf12 2.678 -0.363 -2.086 +2.65 -0.44", "Hf13 -0.354 2.174 2.627 +2.63 -0.56", "Hf14 2.243 2.587 0.483 +2.65 -0.47", "Hf15 1.838 -0.362 3.076 +2.64 -0.50", "O16 -1.213 -1.897 -2.845 -1.30 -0.40"]}, "primitive_cell_Å": ["5.1136 0.0000 -0.0068", "0.0000 5.1816 0.0000", "-0.8647 0.0000 5.2237"], "supercell_matrix": [[-1, 2, -1], [1, 2, 1], [2, -1, -1]], "nearest_image_Å": 12.4}, "run_times": ["r²SCAN relaxation in VASP, with core levels and a triplet's single point (144 atoms): 708 s on 16 vCPUs (AMD EPYC).", "r²SCAN relaxation of the perfect cell in VASP, with core levels and Bader charges (144 atoms): 341 s on 16 vCPUs (AMD EPYC).", "r²SCAN single point in VASP, and its Bader charges in critic2, 2 runs (144 atoms): 274 to 359 s each on 16 vCPUs (AMD EPYC).", "r²SCAN single points without a core hole and with each, in VASP, from a semilocal warm-up, 3 runs (144 atoms): 580 to 891 s each on 16 vCPUs (AMD EPYC, Intel Xeon).", "HSE06 single point without a core hole, in VASP, from a semilocal warm-up, 2 runs (144 atoms): 1,096 to 2,160 s each on 16 vCPUs (AMD EPYC, Intel Xeon).", "HSE06 single point with a core hole, in VASP, from a semilocal warm-up, 5 runs (144 atoms): 1,254 to 1,993 s each on 16 vCPUs (AMD EPYC, Intel Xeon).", "PBEsol single points without a core hole and with each, in VASP, from a semilocal warm-up, 3 runs (144 atoms): 370 to 626 s each on 16 vCPUs (AMD EPYC).", "PBEsol single point without a core hole, in VASP, from a semilocal warm-up (144 atoms): 222 s on 16 vCPUs (AMD EPYC)."]}